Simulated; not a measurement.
{"formula": "NbCo3", "space_group": "P6_3/mmc", "property": "Bader charges", "method": {"name": "r²SCAN, with Bader's analysis of the density", "program": "our DFT code", "known_error": "In our tests on over 100 crystals, our DFT code's and VASP's mean charges of an element differed by 0.01 e in the median, and by about 0.3 e at most, in perchlorates, where our DFT code's match a calculation with all the electrons."}, "notes": ["A Bader charge is not an oxidation state: in a salt it's usually smaller, and in an alloy it also counts how the atoms share the space.", "Our own script averages the atoms' charges, and gives any maximum of the density on a bond between two like atoms of a non-metal or metalloid to those atoms.", "Electrons between the atoms, as in an electride, count as an atom's unless the density has a maximum there.", "The remaining notes are on the crystal's structure and ground state.", "r²SCAN puts the magnetic metals Cr, Fe and Co too low in energy beside many of their compounds, so one that has been made can seem unstable, most of all where that element is among its competing phases.", "r²SCAN can give a metal moments that are too large, or that the real one lacks, and can choose the wrong order."], "caution": "The crystal's structure or ground state is in some doubt; see the notes after the results.", "values": {"mean_charges_e": {"Nb": 1.16, "Co": -0.39}, "mean_basin_volumes_Å3": {"Nb": 12.5, "Co": 11.9}}, "structure": {"cell": {"a": 5.147, "c": 4.207}, "sites": [["Nb", "2c", "1/3", "2/3", 0.25], ["Co", "6h", 0.8405, 0.681, 0.25]], "relaxed_in": "r²SCAN", "starting_structure": "a calculated one from the Materials Project"}, "ground_state": {"method": "r²SCAN", "program": "our DFT code", "energy_above_hull_meV_per_atom": 40, "magnetic_order": "antiferromagnetic"}, "notes_on_the_results": {"notes": ["The remaining notes are on the crystal's structure and ground state.", "Another structure of this formula, one from the Materials Project in space group P6_3mc, lies 10 meV per atom below the crystal.", "In its magnetic order, a distortion strains the crystal by up to 0.3% and shifts atoms by up to 0.02 Å, which is averaged out in the structure that is given."]}, "run_times": {"this_property": ["Our DFT code, r²SCAN single point with Bader charges (16 atoms, 600 k-points, spin-polarised): 70 s on 16 vCPUs (AMD EPYC)."]}}